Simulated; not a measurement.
{"formula": "Mg2Ir2Si", "space_group": "Immm", "property": "phonon-limited electrical resistivity", "method": {"name": "An attempt at harmonic phonons and their coupling to the electrons by linear response in r²SCAN, without spin–orbit coupling", "program": "dft", "known_error": "In our tests, several metals that have been made had an imaginary phonon in PBEsol, and of the 48 that didn't, three had one in r²SCAN."}, "structure": {"cell": {"a": 3.659, "b": 5.501, "c": 8.225}, "sites": [["Mg", "4i", 0, 0, 0.2955], ["Ir", "4g", 0, 0.2619, 0], ["Si", "2b", 0, 0.5, 0.5]], "relaxed_in": "r²SCAN", "starting_structure": "a calculated one from the Alexandria database"}, "values": {"resistivity_300K_microohm_cm": null}, "ground_state": {"method": "r²SCAN", "program": "dft", "energy_above_hull_meV_per_atom": 12, "magnetic_order": "none"}, "notes_on_the_results": {"notes": ["No value is given. In r²SCAN it has an imaginary harmonic phonon, of 7.7i meV at q = (0.5, 0.5, 0) in the reciprocal axes of the cell that is given. The crystal may distort, or be held by its atoms' own motion, or the functional may be wrong. In that phonon, Si has 51% of the atoms' mean square displacement, Ir 37% and Mg 12%. That displacement is 51% along b, 37% along a and 12% along c. Of the mean square motion between Si and its nearest neighbours (Ir), 2% is along the bonds and the rest across them. Spin–orbit coupling is left out, which may matter with Ir.", "The remaining notes are on the crystal's structure and ground state.", "The crystal lies 12 meV per atom above another structure of this formula, one from our own calculations in space group C2/m."]}, "run_times": {"this_property": ["r²SCAN single point, 2 runs (5 atoms): 6 s (128 k-points) and 14 s (1,080 k-points) on 4 vCPUs (Intel Xeon).", "r²SCAN relaxation (5 atoms, 576 k-points, 4 steps): 16 s on 4 vCPUs (Intel Xeon).", "r²SCAN DFPT electron–phonon coupling with its ground state, Boltzmann resistivity and Eliashberg equations, stopped early after an imaginary phonon (5 atoms, 432 k-points, 16-point q-mesh): 1.7 min on 60 vCPUs (Intel Xeon).", "Together these used 1.8 vCPU-hours."]}}